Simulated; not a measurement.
{"formula": "TbBi2O4Cl", "space_group": "P4/mmm", "property": "elastic stiffness", "method": {"name": "r²SCAN, from the stresses under strains of about 1% with the atoms relaxed, at 0 K", "program": "our DFT code", "known_error": "In our tests of r²SCAN on semiconductors and insulators without moments, the bulk modulus was typically 6% from the measured one (167 crystals), and the shear modulus 4%, mostly too high (57)."}, "notes": ["The constants are the independent ones, in Voigt's notation, with x along a and y in the plane of a and b.", "The first three moduli are a polycrystal's, as Hill's means of Reuss's and Voigt's bounds, and they give the sound speeds and the Debye temperature. The hydrostatic bulk modulus is a single crystal's, in the limit of zero pressure. The minimum conductivity is Cahill's estimate of what vibrations alone would carry in the same solid fully disordered, at high temperature, and isn't the crystal's.", "An elastically stable crystal can still have unstable vibrations.", "With 4f held in the core, any softening from those electrons' order or their response to a strain is left out. In our tests on 19 such crystals of trivalent lanthanides, eight of them elements, the bulk modulus was typically 4% from the measured one.", "The values leave out spin–orbit coupling.", "The remaining notes are on the crystal's structure and ground state.", "Tb is calculated as trivalent, with its 4f electrons held in the core, so their moment and levels are left out. Its PAW file is pslibrary's, regenerated with an added f projector that was set by agreement with VASP.", "Tb's filled 4f level can really lie above the anions' bands, and narrow the gap greatly.", "The gap in r²SCAN is typically 20 to 30% too narrow, by our tests.", "With spin–orbit coupling a gap in r²SCAN is usually too narrow, so it needn't be nearer the real one than the gap without.", "The ground state's values with spin–orbit coupling are our DFT code's without it, plus the changes that VASP finds in r²SCAN, since our DFT code can't add it with our PAW files that hold 4f electrons in the core."], "caution": "Some of these results are doubtful; see the notes after them.", "values": {"bulk_modulus_GPa": 77.5, "shear_modulus_GPa": 40.5, "young_modulus_GPa": 103, "poisson_ratio": 0.28, "elastically_stable": true, "elastic_constants_GPa": {"C11": 181, "C12": 95.8, "C13": 31.7, "C33": 90.3, "C44": 22.5, "C66": 90.6}, "density_g_per_cm3": 8.35, "hydrostatic_bulk_modulus_GPa": 69.5, "bulk_modulus_bounds_GPa": [69.5, 85.6], "shear_modulus_bounds_GPa": [34.3, 46.6], "universal_anisotropy_index": 2.0, "bulk_over_shear_modulus": 1.92, "young_moduli_along_x_y_z_GPa": [127, 127, 83.0], "linear_compressibilities_along_x_y_z_per_TPa": [2.55, 2.55, 9.28], "longitudinal_sound_speed_km_per_s": 3.97, "transverse_sound_speed_km_per_s": 2.2, "mean_sound_speed_km_per_s": 2.45, "debye_temperature_K": 285, "minimum_lattice_thermal_conductivity_W_per_m_K": 0.71}, "structure": {"cell": {"a": 3.868, "c": 8.989}, "sites": [["Tb", "1a", 0, 0, 0], ["Bi", "2h", 0.5, 0.5, 0.2776], ["O", "4i", 0, 0.5, 0.1547], ["Cl", "1b", 0, 0, 0.5]], "relaxed_in": "r²SCAN", "starting_structure": "a measured one from the Crystallography Open Database"}, "ground_state": {"method": "r²SCAN", "program": "our DFT code", "energy_above_hull_meV_per_atom": 0, "magnetic_order_without_4f_moments": "none"}, "notes_on_the_results": {"notes": ["The crystal is so anisotropic that its polycrystal's shear modulus, and what follows from that, is only a rough guide.", "The remaining notes are on the crystal's structure and ground state.", "The ground state's band edges weren't searched for again with spin–orbit coupling, so its gap with that may be too wide."]}, "run_times": {"this_property": ["Our DFT code, r²SCAN relaxation in a fixed cell for the elastic constants, 5 runs (8 atoms, 128 k-points): from 8 s (1 step) to 26 s (5 steps) on 4 vCPUs (AMD EPYC), summing to 89 s."]}}